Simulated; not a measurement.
{"formula": "Li2MnScS4", "space_group": "P2/m", "property": "magnetic ground state among collinear orders", "method": {"name": "r²SCAN", "program": "dft", "known_error": "On metals of V to Ni other than oxides and halides in our tests, it told rightly whether a magnet has a net moment or is an antiferromagnet in 82 of 96, made strong magnets' net moments 14% too large on average, and gave moments to 13 of 22 that have no magnetic order. Its competing phases and elements may have used any of our builds. Put on one zero, their energies agreed within 0.13 meV per atom in nine of ten, but about one magnetic run in fifty ended in another state."}, "notes": ["The moments are spins alone, and a site's is that within a sphere whose radius is about 0.4 of its atom's shortest bond.", "A label such as S2 counts that element's sites, in the structure's order.", "The polarisation is averaged over about 0.1 eV.", "Without a U, r²SCAN can turn an insulating sulfide or selenide with moments into a metal, as r²SCAN did GaV₄S₈ in our tests, though most such metals had no gap in HSE06 either.", "r²SCAN can give a metal moments that are too large, or that the real one lacks, and can choose the wrong order."], "caution": "Some of these results are doubtful; see the notes after them.", "structure": {"cell": {"a": 6.211, "b": 3.639, "c": 6.382, "beta": 108.58}, "sites": [["Li", "1a", 0, 0, 0], ["Li", "1e", 0.5, 0.5, 0], ["Mn", "1f", 0, 0.5, 0.5], ["Sc", "1g", 0.5, 0, 0.5], ["S", "2m", 0.239, 0, 0.7368], ["S", "2n", 0.2417, 0.5, 0.2658]], "relaxed_in": "r²SCAN", "starting_structure": "a calculated one from the Alexandria database"}, "values": {"magnetic_order": "ferromagnetic", "kind_of_order_is_decided_in_this_method": true, "net_moment_μB_per_formula_unit": 4.0, "magnetisation_T": 0.34, "site_moments_μB": {"Mn": 3.81, "S2": -0.03}, "spin_polarisation_at_fermi_level_percent": 100, "whole_band_gap_of_the_insulating_spin_eV": 1.73, "list_of_orders": [{"order": "parallel spins", "energy_meV_per_magnetic_atom": 0}, {"order": "spins opposed in none of the Mn–Mn pairs at 3.64 Å, none at 6.21 Å and half at 6.38 Å", "energy_meV_per_magnetic_atom": 13.3}, {"order": "spins opposed in none of the Mn–Mn pairs at 3.64 Å, none at 6.21 Å and all at 6.38 Å", "energy_meV_per_magnetic_atom": 24}, {"order": "spins opposed in all of the Mn–Mn pairs at 3.64 Å, all at 6.21 Å and all at 6.38 Å", "energy_meV_per_magnetic_atom": 29}]}, "ground_state": {"method": "r²SCAN", "program": "dft", "energy_above_hull_meV_per_atom": 29}, "notes_on_the_results": {"notes": ["By their coarse meshes of k-points, the list's energies can be several meV off.", "This is the lowest state found from ten collinear starts. The list's distances and energies, per Mn, are from rougher runs with fewer k-points, on the structure relaxed from parallel spins. With the two compared states relaxed and with the full k-points, the best other state of short period (spins opposed in none of the pairs at 3.64 Å, none at 6.21 Å and all at 6.38 Å) lies 23 meV per Mn higher. An order that turns over less often, as with two layers up and two down, or unevenly, as with one spin in four, lies closer to parallel spins, at +13.0 meV per Mn with the full k-points, but isn't counted as the best other state. The list leaves out further states, from +41 up.", "It is a half-metal, with its gap in the minority spin."]}}